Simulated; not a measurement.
{"formula": "LiCo2P3O10", "space_group": "P2_1/m", "property": "altermagnetism and spin splitting", "method": {"name": "r²SCAN+U (U = 2.3 eV on Co)", "program": "dft", "known_error": "Its classing of a given order agreed with a second analysis for all 137 antiferromagnets in our tests, so it is as sure as the calculated order and structure."}, "notes": ["These values belong to the calculated collinear order, which may well not be the real one, and another order would have others.", "The remaining notes are on the crystal's structure and ground state.", "In our tests on oxides, the gap in r²SCAN with a U missed measured ones by 0.5 eV on average, and was about as often too wide as too narrow.", "r²SCAN+U can choose the wrong magnetic order, or give one to a crystal that really has none."], "structure": {"cell": {"a": 4.595, "b": 8.486, "c": 9.008, "beta": 97.86}, "sites": [["Li", "2a", 0, 0, 0], ["Co", "4f", 0.0368, 0.0692, 0.3356], ["P", "2e", 0.3302, 0.25, 0.8226], ["P", "2e", 0.4593, 0.25, 0.1428], ["P", "2e", 0.6041, 0.25, 0.5376], ["O", "2e", 0.2997, 0.25, 0.447], ["O", "2e", 0.5534, 0.25, 0.975], ["O", "2e", 0.5645, 0.25, 0.7112], ["O", "2e", 0.7589, 0.25, 0.239], ["O", "4f", 0.158, 0.0997, 0.8142], ["O", "4f", 0.2252, 0.5995, 0.4834], ["O", "4f", 0.2838, 0.1005, 0.1562]], "relaxed_in": "r²SCAN+U (U = 2.3 eV on Co)", "starting_structure": "a measured one from the Crystallography Open Database"}, "values": {"is_altermagnet": false, "largest_spin_moment_within_a_sphere_μB": 2.64, "best_other_order_less_best_altermagnet_meV_per_magnetic_atom": -1.5}, "ground_state": {"method": "r²SCAN+U", "program": "dft", "energy_above_hull_meV_per_atom": 0, "magnetic_order": "antiferromagnetic"}, "notes_on_the_results": {"notes": ["In the calculated order, spins are parallel out to 3.25 Å, and opposed in all of the Co–Co pairs at 4.59 Å and in all at 4.98 Å. The real crystal's pattern can be another.", "It isn't an altermagnet, since a translation takes one spin's atoms to the other's, which makes the two spins' bands the same at every k-point. Of the orders that were searched, the best altermagnet lies 1.5 meV per Co higher. That compares the best order of each sort on the structure and k-points of the search's rougher runs, and so leaves out what each gains by relaxing."]}}